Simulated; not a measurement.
{"material": "amorphous SiO₂/largely crystalline HfO₂ with an oxide layer of 75% Ba and 25% Yb", "family": "dipole layers between amorphous silica and largely crystalline hafnia", "design": {"dopant": "Yb", "codopant": "Ba", "share": 75}, "added_cations_1e14_per_cm2": {"Ba": 5.44, "Yb": 1.81}, "method": "Learned potentials made this structure. NEP89 quenched the two films, and PET-MAD relaxed them, and then, with every mass set to 25 u, melted the middle of the stack at 5000 K, held it at 3200 K for 4.5 ps, cooled it to 1400 K in 9 ps and then to 100 K, and relaxed it. r²SCAN in VASP at 420 eV (PAW, Γ point, dipole correction) then relaxed it for up to 12 steps, towards 0.12 eV/Å. Atoms tagged 0 stayed where the potentials put them, and those tagged 2 moved as one body. A threshold shift is the vacuum step of a blank, which is the same stack with a layer of HfO₂, less this stack's. The learned potential is poor for open 4f shells, so it melted Lu in place of Yb, and only the DFT relaxation tells the two apart. There Yb is trivalent, with its 4f electrons held in the core, so their levels are left out of the gap. Our DFT code has no PAW file of Eu, Gd or Yb with 4f in the core, so VASP calculated these cells. The undoped ones are our DFT code's.", "check_against_measurements": "This method missed its check: for six elements, differences between mean shifts were 0.32 V off, where 0.25 was allowed and predicting no change gives 0.44. That supports a large change's direction, and not its size. The other quantities are unchecked. No measured shift was compared for Ba. No measured shift was compared for Yb.", "limits": "There is no silicon channel, gate metal or fixed charge, and the layer was put at the interface by hand. The potentials have no explicit long-range electrostatics. PET-MAD's energies favour large dipoles more than r²SCAN's do, so it probably exaggerates differences between layers. The slab's free faces can set its gap. The melt's height is fixed by an assumed volume for each oxide, which the added thickness mostly repeats.", "note": "This is one small glass. Its step scatters from glass to glass by 0.6 to 1.2 V, depending on the layer, so only the mean of many is a prediction. A state's shares are of its weight inside VASP's PAW spheres, and another division would give other shares.", "zero_of_the_shifts": "The blank only adds HfO₂ to HfO₂, which should shift nothing, yet its vacuum step lies 0.26 ± 0.05 V from that of the stack with no layer, for an unknown cause. So the zero of these shifts is unsure by about that much, and those from the blank were mostly more negative than the measured ones.", "threshold_shift_of_all_cells_V": {"mean": -1.179, "standard_error": 0.086, "cells": 127, "mean_from_the_stack_with_no_layer": -0.911}, "r2SCAN": {"vacuum_step_hafnia_less_silica_eV": -0.063, "slab_gap_eV": 3.663, "highest_filled_state_shares": {"O": 0.91, "Si": 0.0, "Hf": 0.09, "Ba": 0.01, "Yb": 0.0}, "lowest_empty_state_shares": {"O": 0.45, "Si": 0.13, "Hf": 0.11, "Ba": 0.11, "Yb": 0.19}, "threshold_shift_V": -1.166, "largest_force_left_eV_per_angstrom": 0.211, "dopants": {"Ba": {"effective_coordination_number": 4.96, "oxygen_bond_angstrom": 2.644, "share_of_its_oxygens_on_Si": 0.29, "share_of_its_oxygens_on_Hf": 0.71}, "Yb": {"effective_coordination_number": 5.14, "oxygen_bond_angstrom": 2.175, "share_of_its_oxygens_on_Si": 0.18, "share_of_its_oxygens_on_Hf": 0.82}}, "Si_O_Si_bridges": 46, "oxygens_on_one_Si": 4, "O_O_bonds": 0}, "structure_from_the_learned_potentials": {"cell_angstrom": [10.5, 10.5, 30.0], "elements": "O Si O O Si Si O O O O O Si O Si O Si O O Si O O O O Si Si O Si O Si O Si O O O Si Si O O Si O O O Si O Si O Si Si Si O O O Si Si O O O Si O O O O O O O Si O O O O O O O O O Hf Hf O O O O O O O O Hf O O O O O O O Hf O O O O O O Hf Hf O O O O Hf O Hf Hf O O O Hf Hf O O O O Hf O O O Hf O Hf O O O Hf Hf Hf O Hf O Hf O Hf Hf Hf Hf O O Hf O Ba Ba O O Yb Yb O Ba O Ba O O Ba O Ba O", "tags": "10000011001001100010110110111100101010111001000100110000111000100000101021221112222212211222121221111221111112211112122111212222222222111122111111111111111111111", "positions_angstrom": [[8.409, 9.494, 9.784], [5.124, 1.172, 6.381], [5.323, 3.706, 8.719], [8.865, 1.651, 6.084], [7.66, 2.62, 6.603], [10.136, 1.412, 7.054], [7.425, 2.076, 12.447], [3.425, 0.552, 10.565], [8.237, 4.099, 6.351], [4.528, 6.225, 8.725], [2.68, 8.346, 13.018], [8.641, 9.618, 8.211], [7.549, 8.554, 5.36], [2.298, 1.368, 11.405], [2.862, 2.674, 12.149], [0.167, 6.698, 8.745], [8.772, 8.165, 7.509], [3.753, 8.69, 9.186], [2.811, 9.924, 9.552], [9.89, 0.076, 7.933], [10.313, 4.149, 10.281], [5.081, 1.229, 13.015], [0.75, 8.021, 7.949], [9.688, 7.314, 11.667], [1.584, 9.132, 12.147], [2.434, 0.303, 8.245], [7.27, 8.863, 10.719], [0.12, 8.387, 12.456], [3.012, 4.26, 11.72], [3.258, 4.354, 10.113], [5.025, 7.752, 8.77], [9.002, 6.321, 5.541], [5.974, 1.755, 10.415], [10.246, 2.674, 8.083], [9.005, 1.812, 12.088], [6.013, 2.256, 8.916], [9.416, 0.512, 12.861], [3.163, 4.462, 7.322], [10.352, 2.617, 9.718], [1.52, 4.842, 12.158], [6.648, 10.032, 11.66], [3.552, 1.296, 6.001], [1.809, 5.321, 7.02], [1.732, 0.278, 12.539], [9.44, 5.14, 6.569], [1.423, 5.681, 8.573], [2.34, 0.419, 6.635], [10.468, 4.489, 11.867], [8.935, 7.883, 5.901], [7.305, 10.165, 7.487], [1.672, 9.215, 10.506], [9.893, 3.15, 12.616], [4.047, 4.688, 8.714], [1.264, 8.144, 6.4], [5.156, 1.198, 8.019], [0.493, 4.634, 6.299], [6.17, 8.011, 9.91], [6.163, 1.135, 11.893], [9.127, 1.842, 10.454], [9.471, 5.82, 8.047], [0.996, 1.225, 6.23], [10.416, 8.448, 5.496], [8.129, 7.84, 11.691], [2.024, 6.709, 6.153], [6.22, 2.295, 5.891], [6.49, 9.203, 6.438], [7.465, 2.416, 8.207], [5.609, 8.139, 7.294], [10.233, 7.16, 10.187], [2.268, 9.375, 6.113], [1.175, 1.873, 10.327], [5.518, 10.246, 5.704], [4.418, 5.1, 24.59], [8.032, 3.793, 19.486], [6.902, 10.349, 22.823], [8.377, 3.349, 24.21], [6.585, 5.145, 19.042], [5.373, 3.45, 18.954], [5.293, 6.832, 18.73], [1.652, 3.346, 22.824], [4.42, 8.598, 24.587], [6.899, 3.35, 22.827], [9.624, 3.358, 22.622], [4.42, 1.599, 24.587], [8.387, 1.589, 20.775], [5.787, 5.1, 23.117], [4.377, 10.351, 22.63], [6.377, 0.368, 15.477], [7.184, 4.913, 17.13], [1.652, 6.846, 22.826], [1.978, 1.594, 24.637], [9.672, 1.601, 24.576], [3.084, 5.336, 20.268], [0.539, 5.096, 23.109], [2.604, 3.048, 19.332], [7.232, 8.6, 24.638], [1.977, 5.094, 24.639], [0.443, 1.65, 20.933], [0.365, 8.652, 20.96], [9.076, 3.29, 15.507], [6.93, 8.543, 19.367], [0.542, 8.595, 23.107], [4.374, 6.851, 22.632], [5.604, 5.132, 20.972], [5.64, 8.501, 20.997], [6.925, 8.495, 17.225], [7.655, 10.436, 16.93], [0.044, 0.151, 18.752], [4.202, 10.177, 20.471], [0.542, 1.595, 23.106], [7.233, 1.598, 24.637], [1.989, 1.299, 16.734], [5.152, 1.638, 20.98], [9.698, 3.21, 20.532], [1.45, 1.583, 18.589], [1.978, 8.597, 24.638], [3.16, 8.416, 20.192], [6.901, 6.849, 22.828], [1.655, 10.347, 22.821], [9.758, 6.984, 20.396], [7.531, 1.971, 17.431], [10.476, 5.069, 20.96], [9.67, 5.101, 24.583], [4.103, 3.526, 20.483], [9.672, 8.598, 24.578], [8.378, 6.847, 24.211], [4.372, 3.354, 22.632], [9.625, 6.85, 22.622], [7.23, 5.099, 24.64], [3.123, 3.345, 24.216], [8.378, 10.348, 24.208], [5.789, 1.598, 23.116], [9.628, 10.35, 22.622], [3.124, 10.345, 24.213], [8.422, 8.659, 20.698], [5.156, 7.419, 16.571], [9.221, 10.154, 15.888], [4.237, 6.866, 20.57], [3.124, 6.845, 24.216], [5.79, 8.6, 23.115], [9.546, 10.371, 20.455], [7.879, 6.612, 19.521], [0.21, 6.777, 18.699], [8.677, 3.569, 17.353], [3.805, 8.704, 16.733], [1.616, 8.789, 18.148], [1.94, 5.09, 17.984], [9.649, 5.827, 12.324], [2.746, 0.386, 19.462], [6.722, 1.669, 19.482], [3.855, 6.712, 13.858], [5.51, 7.756, 14.583], [7.833, 9.098, 14.045], [5.568, 10.246, 19.052], [0.224, 1.485, 14.898], [4.084, 5.043, 12.601], [8.002, 10.289, 18.958], [3.89, 10.488, 14.982], [10.41, 3.183, 18.457], [6.488, 2.873, 14.868], [3.857, 6.006, 15.843]]}, "structure_after_r2SCAN": {"cell_angstrom": [10.5, 10.5, 30.0], "elements": "O Si O O Si Si O O O O O Si O Si O Si O O Si O O O O Si Si O Si O Si O Si O O O Si Si O O Si O O O Si O Si O Si Si Si O O O Si Si O O O Si O O O O O O O Si O O O O O O O O O Hf Hf O O O O O O O O Hf O O O O O O O Hf O O O O O O Hf Hf O O O O Hf O Hf Hf O O O Hf Hf O O O O Hf O O O Hf O Hf O O O Hf Hf Hf O Hf O Hf O Hf Hf Hf Hf O O Hf O Ba Ba O O Yb Yb O Ba O Ba O O Ba O Ba O", "tags": "10000011001001100010110110111100101010111001000100110000111000100000101021221112222212211222121221111221111112211112122111212222222222111122111111111111111111111", "positions_angstrom": [[8.399, 9.502, 9.78], [5.124, 1.172, 6.381], [5.323, 3.706, 8.719], [8.865, 1.651, 6.084], [7.66, 2.62, 6.603], [10.136, 1.412, 7.054], [7.408, 2.116, 12.428], [3.415, 0.568, 10.57], [8.237, 4.099, 6.351], [4.528, 6.225, 8.725], [2.627, 8.416, 13.049], [8.641, 9.618, 8.211], [7.549, 8.554, 5.36], [2.294, 1.412, 11.403], [2.869, 2.712, 12.148], [0.167, 6.698, 8.745], [8.772, 8.165, 7.509], [3.753, 8.69, 9.186], [2.812, 9.929, 9.563], [9.89, 0.076, 7.933], [10.256, 4.173, 10.274], [5.06, 1.249, 13.018], [0.75, 8.021, 7.949], [9.662, 7.334, 11.666], [1.543, 9.183, 12.15], [2.434, 0.303, 8.245], [7.257, 8.885, 10.726], [0.089, 8.422, 12.43], [2.994, 4.3, 11.722], [3.26, 4.373, 10.112], [5.025, 7.752, 8.77], [9.002, 6.321, 5.541], [5.97, 1.754, 10.409], [10.246, 2.674, 8.083], [8.988, 1.817, 12.098], [6.013, 2.256, 8.916], [9.358, 0.509, 12.879], [3.163, 4.462, 7.322], [10.346, 2.636, 9.725], [1.488, 4.866, 12.12], [6.627, 10.052, 11.658], [3.552, 1.296, 6.001], [1.809, 5.321, 7.02], [1.678, 0.331, 12.514], [9.44, 5.14, 6.569], [1.423, 5.681, 8.573], [2.34, 0.419, 6.635], [10.432, 4.505, 11.864], [8.935, 7.883, 5.901], [7.305, 10.165, 7.487], [1.664, 9.227, 10.506], [9.88, 3.159, 12.614], [4.047, 4.688, 8.714], [1.264, 8.144, 6.4], [5.156, 1.198, 8.019], [0.493, 4.634, 6.299], [6.166, 8.029, 9.903], [6.151, 1.157, 11.903], [9.142, 1.829, 10.46], [9.471, 5.82, 8.047], [0.996, 1.225, 6.23], [10.416, 8.448, 5.496], [8.102, 7.852, 11.69], [2.024, 6.709, 6.153], [6.22, 2.295, 5.891], [6.49, 9.203, 6.438], [7.465, 2.416, 8.207], [5.609, 8.139, 7.294], [10.207, 7.156, 10.18], [2.268, 9.375, 6.113], [1.203, 1.935, 10.3], [5.518, 10.246, 5.704], [4.294, 5.094, 24.6], [7.945, 3.805, 19.502], [6.779, 10.343, 22.832], [8.254, 3.344, 24.219], [6.49, 5.139, 19.052], [5.286, 3.446, 18.99], [5.192, 6.825, 18.725], [1.529, 3.34, 22.834], [4.296, 8.592, 24.597], [6.776, 3.344, 22.837], [9.501, 3.352, 22.632], [4.297, 1.593, 24.597], [8.291, 1.582, 20.773], [5.664, 5.094, 23.127], [4.254, 10.345, 22.64], [6.329, 0.382, 15.503], [7.102, 4.856, 17.154], [1.529, 6.84, 22.836], [1.854, 1.588, 24.647], [9.549, 1.595, 24.586], [3.013, 5.335, 20.282], [0.415, 5.091, 23.119], [2.494, 3.033, 19.434], [7.108, 8.594, 24.648], [1.853, 5.088, 24.649], [0.331, 1.64, 20.95], [0.241, 8.64, 20.964], [9.036, 3.281, 15.566], [6.837, 8.543, 19.404], [0.418, 8.589, 23.116], [4.25, 6.846, 22.641], [5.515, 5.138, 20.979], [5.542, 8.495, 21.012], [6.793, 8.512, 17.242], [7.589, 10.415, 16.965], [-0.039, 0.148, 18.782], [4.112, 10.167, 20.495], [0.419, 1.59, 23.116], [7.109, 1.592, 24.647], [1.908, 1.411, 16.786], [5.046, 1.631, 20.994], [9.59, 3.204, 20.567], [1.37, 1.583, 18.66], [1.854, 8.591, 24.647], [3.086, 8.408, 20.216], [6.778, 6.843, 22.837], [1.531, 10.341, 22.831], [9.618, 6.973, 20.439], [7.481, 1.94, 17.458], [10.356, 5.064, 20.982], [9.547, 5.096, 24.593], [4.022, 3.526, 20.52], [9.549, 8.592, 24.588], [8.255, 6.842, 24.22], [4.249, 3.349, 22.642], [9.501, 6.844, 22.632], [7.107, 5.093, 24.65], [2.999, 3.339, 24.226], [8.255, 10.342, 24.217], [5.666, 1.593, 23.125], [9.504, 10.344, 22.632], [3.001, 10.339, 24.223], [8.301, 8.657, 20.74], [5.013, 7.474, 16.647], [9.129, 10.083, 15.901], [4.156, 6.859, 20.595], [3.001, 6.839, 24.226], [5.667, 8.594, 23.125], [9.442, 10.358, 20.481], [7.763, 6.617, 19.532], [0.052, 6.768, 18.737], [8.608, 3.547, 17.414], [3.684, 8.791, 16.728], [1.497, 8.768, 18.226], [1.801, 5.067, 18.068], [9.623, 5.849, 12.335], [2.679, 0.362, 19.451], [6.626, 1.664, 19.502], [3.746, 6.742, 13.941], [5.432, 7.721, 14.651], [7.682, 9.046, 14.103], [5.488, 10.241, 19.093], [0.134, 1.429, 14.968], [4.03, 5.113, 12.616], [7.922, 10.26, 18.974], [3.816, 10.633, 15.088], [10.32, 3.162, 18.513], [6.487, 2.918, 14.903], [3.703, 6.079, 15.927]]}, "run_times": ["melt and quench of 2 cells with the learned potential PET-MAD, 64 runs (161 atoms): 2,278 to 5,481 s each on 4 vCPUs (AMD EPYC, Intel Xeon).", "r²SCAN relaxation in VASP, 127 runs (161 atoms): 1,347 to 9,140 s each on 16 vCPUs (AMD EPYC, Intel Xeon).", "HSE06 single point in VASP, 4 runs (161 atoms): 1,898 to 2,344 s each on 16 vCPUs (AMD EPYC)."]}